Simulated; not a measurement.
{"formula": "Rb3BeH5", "space_group": "I4/mcm", "property": "band gap", "method": {"name": "HSE06, without phonons or spin–orbit coupling, but for the values that name the coupling", "program": "dft", "known_error": "In our tests on crystals other than halides to which it gave 4 to 6 eV, HSE06 missed 14 measured band gaps by 0.4 eV on average, nearly always too narrow, and 28 edges of absorption by as much, either way."}, "notes": ["HSE06's band edges were sought on its k-mesh, at points where the ground state's bands lie at or near their edges, and where its own levels pointed to a narrower gap. So a place that symmetry doesn't fix is usually taken from those bands, and is only rough.", "Coordinates of k are in the reciprocal axes of the conventional cell."], "values": {"band_gap_eV": 4.46, "gap_type": "indirect", "valence_top_at": "Γ", "conduction_bottom_at": "near k = (0.2, 0, 0)", "least_direct_gap_eV": 4.49, "least_direct_gap_at": "Γ", "band_gap_with_spin_orbit_eV": 4.46}, "structure": {"cell": {"a": 7.688, "c": 11.185}, "sites": [["Rb", "4a", 0, 0, 0.25], ["Rb", "8h", 0.1769, 0.6769, 0], ["Be", "4b", 0, 0.5, 0.25], ["H", "4c", 0, 0, 0], ["H", "16l", 0.1098, 0.6098, 0.3267]], "relaxed_in": "r²SCAN", "starting_structure": "a calculated one from the Alexandria database"}, "ground_state": {"method": "r²SCAN", "program": "dft", "energy_above_hull_meV_per_atom": 8, "band_gap_eV": 3.85, "magnetic_order": "none"}, "notes_on_the_results": {"notes": ["At their nearest, the two edges' k-points lie 0.16 Å⁻¹ apart.", "Spin–orbit coupling doesn't change the gap in r²SCAN on this structure, and so is taken not to change HSE06's."]}, "run_times": {"this_property": ["HSE06 single point with band energies (18 atoms, 16 k-points, bands at 1 k-point): 14 s on 16 vCPUs (Intel Xeon).", "r²SCAN+SOC single point with band energies (18 atoms, 3×3×3 k-mesh, with a search for the band edges over many further k-points): 7 s on 16 vCPUs (Intel Xeon).", "Together these used 5.6 vCPU-minutes.", "Of these, the runs added for a study of the band edges with spin–orbit coupling (methods run: r²SCAN+SOC) used 1.9 vCPU-minutes.", "A calculation may also rest on runs that weren't added for it."]}}